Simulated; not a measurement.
{"property": "hyperfine couplings of a paramagnetic defect, as ESR and ENDOR would see them", "host": "β-Ga₂O₃", "formula": "Ga2O3", "defect": "N on a site of O next to an interstitial Li", "symbol": "N_O–Li_i", "charge": 1, "spin_S": "1/2", "lies_on": "site 3 of O's 3 kinds (3 Ga at a mean 1.87 Å in the crystal)", "method": "Every coupling is calculated by DFT, and not measured, in the plane-wave PAW program VASP 6.6.1 (a patched build), with the tensors as in Szász, Hornos, Marsman and Gali (Phys. Rev. B 88, 075202). Each is under its method's name: the screened hybrid HSE06; DD-PBE0, an unscreened hybrid with a share of 1/ε∞ = 0.265 of exact exchange (with ε∞ from r²SCAN in our DFT code); the meta-GGA r²SCAN; or the GGA PBEsol. With less exact exchange a trapped carrier tends to spread further. The cell has 170 sites, on r²SCAN's lattice from our DFT code, with the Γ point alone, a cutoff of 435 eV and the PAW files Ga_d_GW, Li_sv_GW, N and O. The starting structure and the spin came from an earlier search over sites, shapes and spins, in r²SCAN and HSE06 in our DFT code. HSE06 relaxed it at that spin, aiming at forces under 0.05 eV/Å. Each method was then made self-consistent at that one structure and spin, from HSE06's orbitals. The contact term includes VASP's perturbative term for the core's polarisation at N and O, which VASP finds with a GGA's potential in every method. It leaves out the frozen core's polarisation at Ga. The calculation is scalar-relativistic, with no spin–orbit coupling, and so has no g shift and no orbital term. It has no vibrations either. Nuclear spins, moments and abundances are from EasySpin's table, after Stone (IAEA INDC(NDS)-0658 and 0650).", "lab_check": "For nuclei other than transition-metal guests' own, the method passed its check against 73 measured couplings of 45 centres: HSE06's median error in a coupling's size was 7%, with 65 within 30%. DD-PBE0's was 7%, r²SCAN's 10% and PBEsol's 19%. HSE06's median error in 16 measured quadrupole couplings' sizes was 8%, and 58 of 71 centres had the point group of their source's model. Signs weren't checked, and many of the measured values were read from abstracts or from others' tables. Another 8 measured centres have no finished calculation.", "known_error": "In tests in HSE06 on a few centres, the largest coupling of the atom with the most spin changed by up to 7% in a cell twice as large (5 centres, in SiC, AlN, Si₃N₄ and HfO₂), by up to 3% with a higher cutoff and finer grids (9 centres), and by under 1% when relaxed further (10). In the first two of those tests, weaker couplings changed by up to 11% and 6%. All of those were at the Γ point. For five more centres in smaller cells of InGaZnO₄, In₂O₃ and ZnO, three of them at a mean-value point, the higher cutoff and finer grids changed none by over 4%. In narrower gaps the spin reaches further, and the errors are larger: for Se⁺ in Si, in PBEsol, 512 sites on a mesh changed the nearest Si's coupling by about 20%, and a weaker one by over a factor of two. Each PAW file was tested on a few small radicals or free ions, against all-electron X2C in PySCF in the same functional, with the coupling's operator by our own code. Each isotope below has VASP's error in a for the worst test with s-like spin, and for the worst with pure p or d spin, whose a comes from polarisation alone, where there was such a test. Those errors are percentages of the all-electron HSE06 value, and a positive one lies on the side away from zero. With p or d spin, much of r²SCAN's and PBEsol's difference from HSE06 in a is this error in the core's treatment, so b and the atoms' spins compare the functionals more fairly. The field gradients weren't tested in that way. Quadrupole couplings of B, Zn, Ga, Ge and In may be somewhat off. Searching 61 defects again, with three times the random moves, found a lower state at 7 of their 183 stable charges (4%).", "definitions": "Couplings are for H = S·A·I, with the state's whole spin S, and include the sign of the isotope's magnetic moment. The isotropic part a is the contact term. The axial part b is half of the dipolar principal value of largest size, so an axial tensor has a + 2b along its axis and a − b across it. At g = 2, 28.0 MHz splits a line by 1 mT. Vzz is the electric field gradient's principal value of largest size, and η is |Vxx − Vyy|/|Vzz|. In the methods other than HSE06, b and Vzz are from the principal values whose axes lie nearest to HSE06's. An atom's spin is the net spin, in electrons, of all the space that is nearer to it than to any other atom, so a vacancy's is shared among its neighbours. The parts by angular momentum are those within its PAW sphere, which misses much of a diffuse orbital and can take in some of a neighbour's. Places are in Å from the defect's middle. They and the axes are in the Cartesian frame of the primitive cell below. A small v is a vacancy.", "notes": ["The quadrupole coupling of Li may be somewhat too large. "], "structure_in_HSE06": {"in_words": "One Li lies between the sites, with 4 O at 1.74 to 2.22 Å and 2 Ga at 2.30 to 2.36 Å. One N lies on a 3-fold site of O, with 3 Ga at 1.89 to 1.95 Å. Those two atoms are 4.63 Å apart.", "atoms_as_element_x_y_z_spin": ["Li 1.62 -1.53 -0.62 0.00", "N -1.62 1.53 0.62 0.89", "O 3.19 -1.50 -1.38 0.00", "O 0.55 -2.97 -0.26 0.00", "O 0.59 -0.06 -0.26 0.01", "Ga -2.70 0.01 0.31 0.00", "Ga -2.64 3.09 0.32 0.00", "Ga 0.31 1.54 0.91 0.00", "O 2.19 -1.51 1.52 0.00", "Ga 0.08 -1.50 1.09 0.00", "Ga 3.74 -1.50 0.43 0.00", "Ga 0.06 -3.05 -2.06 0.00", "Ga 0.07 0.04 -2.05 0.00", "O -2.20 1.55 3.25 0.05"]}, "spin_on_all_atoms_by_element": {"HSE06": {"Ga": -0.01, "Li": 0.0, "N": 0.89, "O": 0.12}, "DD-PBE0": {"Ga": -0.01, "Li": 0.0, "N": 0.89, "O": 0.12}, "r²SCAN": {"Ga": -0.02, "Li": 0.0, "N": 0.87, "O": 0.14}, "PBEsol": {"Ga": -0.01, "Li": 0.0, "N": 0.8, "O": 0.2}}, "isotopes": {"¹⁴N": {"I": "1", "γ/2π_MHz/T": 3.078, "Q_barn": 0.02044, "natural_abundance_percent": 99.632, "tests_on_radicals": {"with s-like spin": {"all_electron_a_in_HSE06_MHz": 127, "VASP's_error_percent": {"HSE06": 2, "r²SCAN": 13, "PBEsol": 5}}, "with pure p spin": {"all_electron_a_in_HSE06_MHz": 26.2, "VASP's_error_percent": {"HSE06": 6, "r²SCAN": 67, "PBEsol": 22}}, "VASP's_error_in_b_in_HSE06_percent": 3}}, "⁷Li": {"I": "3/2", "γ/2π_MHz/T": 16.548, "Q_barn": -0.04, "natural_abundance_percent": 92.41, "tests_on_radicals": {"with s-like spin": {"all_electron_a_in_HSE06_MHz": 385, "VASP's_error_percent": {"HSE06": -5, "r²SCAN": -7, "PBEsol": -4}}}}, "⁶⁹Ga": {"I": "3/2", "γ/2π_MHz/T": 10.248, "Q_barn": 0.171, "natural_abundance_percent": 60.108, "tests_on_radicals": {"with s-like spin": {"all_electron_a_in_HSE06_MHz": 1783, "VASP's_error_percent": {"HSE06": -1, "r²SCAN": -3, "PBEsol": 0}}, "with pure p spin": {"all_electron_a_in_HSE06_MHz": -310, "VASP's_error_percent": {"HSE06": 22, "r²SCAN": 31, "PBEsol": 5}}, "VASP's_error_in_b_in_HSE06_percent": -2}}, "¹⁷O": {"I": "5/2", "γ/2π_MHz/T": -5.774, "Q_barn": -0.0256, "natural_abundance_percent": 0.038, "tests_on_radicals": {"with s-like spin": {"all_electron_a_in_HSE06_MHz": -275, "VASP's_error_percent": {"HSE06": 3, "r²SCAN": 15, "PBEsol": 6}}, "with pure p spin": {"all_electron_a_in_HSE06_MHz": -58.8, "VASP's_error_percent": {"HSE06": 5, "r²SCAN": 69, "PBEsol": 19}}, "VASP's_error_in_b_in_HSE06_percent": 2}}}, "about_the_shells": "No symmetry was imposed on the runs. The approximate point group has those of the crystal's operations that keep the nearby atoms within 0.07 Å (0.2 Å in a flexible network, if its bonds match), and the main spins and their couplings within 15%, in HSE06 or on a mesh if one was run. Spins and tensors are averaged over it, since the supercell and its k-point often have less symmetry than the defect. Where they split like nuclei by more than that, the group found is too low. A shell is the nuclei of one element that lie about as far from the defect's middle and whose principal values match within about 5% of the largest, by symmetry or by chance. Its values are their mean, and its place, neighbours and axis are those of one of them. Only the defect's own atoms, those with the most spin and the most strongly coupled are given, and none that lies nearly as close to the defect's image in the next cell. The values are for one frozen structure, whose spin can be gathered on fewer atoms than ESR finds. A real centre that hops or tunnels between like distortions shows their average, and one on another of the host's sites may differ.", "approximate_point_group": "C1", "shells": [{"nucleus": "¹⁴N", "count": 1, "role": "the defect's own and the one with the most spin in HSE06", "place_Å": "-1.62 1.53 0.62", "neighbours": "3 Ga at 1.89 to 1.95 Å", "spin_on_each_atom": {"HSE06": 0.889, "DD-PBE0": 0.892, "r²SCAN": 0.873, "PBEsol": 0.803}, "spin_in_its_sphere_in_HSE06": {"s": 0.024, "p": 0.582}, "isotropic_a_MHz": {"HSE06": 34.6, "DD-PBE0": 35.0, "r²SCAN": 62.9, "PBEsol": 26.2}, "core's_part_of_a_in_HSE06_MHz": -41.8, "axial_b_MHz": {"HSE06": 41.5, "DD-PBE0": 41.6, "r²SCAN": 41.3, "PBEsol": 37.5}, "principal_values_in_HSE06_MHz": [118, -6.92, -6.81], "axis_of_b_in_HSE06": "-0.22 0.00 0.98", "quadrupole_coupling_eQVzz/h_MHz": {"HSE06": 4.22, "DD-PBE0": 4.25, "r²SCAN": 4.03, "PBEsol": 3.51}, "η_in_HSE06": 0.12}, {"nucleus": "⁷Li", "count": 1, "role": "the defect's own", "place_Å": "1.62 -1.53 -0.62", "from_the_nearest_atom_with_the_most_spin_Å": 4.63, "neighbours": "4 O at 1.74 to 2.22 Å and 2 Ga at 2.30 to 2.36 Å", "spin_on_each_atom": {"HSE06": 0.0, "DD-PBE0": 0.0, "r²SCAN": 0.0, "PBEsol": 0.001}, "isotropic_a_MHz": {"HSE06": 0.22, "DD-PBE0": 0.21, "PBEsol": 0.33}, "axial_b_MHz": {"HSE06": 0.32, "DD-PBE0": 0.32, "r²SCAN": 0.32, "PBEsol": 0.33}, "principal_values_in_HSE06_MHz": [0.87, -0.12, -0.08], "axis_of_b_in_HSE06": "-0.67 0.70 0.23", "quadrupole_coupling_eQVzz/h_MHz": {"HSE06": -0.42, "DD-PBE0": -0.42, "r²SCAN": -0.41, "PBEsol": -0.4}, "η_in_HSE06": 0.03}, {"nucleus": "⁶⁹Ga", "count": 1, "place_Å": "-2.70 0.01 0.31", "from_the_nearest_atom_with_the_most_spin_Å": 1.89, "neighbours": "3 O at 1.83 to 1.86 Å and 1 N at 1.89 Å", "spin_on_each_atom": {"HSE06": -0.001, "DD-PBE0": -0.001, "r²SCAN": -0.003, "PBEsol": 0.001}, "spin_in_its_sphere_in_HSE06": {"s": -0.007, "p": -0.01, "d": 0.009}, "isotropic_a_MHz": {"HSE06": -124, "DD-PBE0": -125, "r²SCAN": -132, "PBEsol": -114}, "axial_b_MHz": {"HSE06": 2.91, "DD-PBE0": 2.94, "r²SCAN": 3.15, "PBEsol": 2.75}, "principal_values_in_HSE06_MHz": [-129, -126, -119], "axis_of_b_in_HSE06": "-0.29 -0.09 0.95", "quadrupole_coupling_eQVzz/h_MHz": {"HSE06": 18.2, "DD-PBE0": 18.2, "r²SCAN": 17.9, "PBEsol": 18.1}, "η_in_HSE06": 0.2}, {"nucleus": "⁶⁹Ga", "count": 1, "place_Å": "-2.64 3.09 0.32", "from_the_nearest_atom_with_the_most_spin_Å": 1.89, "neighbours": "3 O at 1.84 to 1.87 Å and 1 N at 1.89 Å", "spin_on_each_atom": {"HSE06": -0.001, "DD-PBE0": -0.001, "r²SCAN": -0.003, "PBEsol": 0.001}, "spin_in_its_sphere_in_HSE06": {"s": -0.007, "p": -0.01, "d": 0.009}, "isotropic_a_MHz": {"HSE06": -124, "DD-PBE0": -125, "r²SCAN": -132, "PBEsol": -114}, "axial_b_MHz": {"HSE06": 2.93, "DD-PBE0": 2.96, "r²SCAN": 3.16, "PBEsol": 2.76}, "principal_values_in_HSE06_MHz": [-128, -126, -118], "axis_of_b_in_HSE06": "-0.29 0.10 0.95", "quadrupole_coupling_eQVzz/h_MHz": {"HSE06": 15.3, "DD-PBE0": 15.3, "r²SCAN": 15.1, "PBEsol": 15.4}, "η_in_HSE06": 0.46}, {"nucleus": "⁶⁹Ga", "count": 1, "place_Å": "0.31 1.54 0.91", "from_the_nearest_atom_with_the_most_spin_Å": 1.95, "neighbours": "5 O at 1.94 to 2.13 Å and 1 N at 1.95 Å", "spin_on_each_atom": {"HSE06": -0.004, "DD-PBE0": -0.004, "r²SCAN": -0.006, "PBEsol": -0.003}, "spin_in_its_sphere_in_HSE06": {"s": -0.007, "p": -0.007, "d": 0.004}, "isotropic_a_MHz": {"HSE06": -118, "DD-PBE0": -118, "r²SCAN": -123, "PBEsol": -109}, "axial_b_MHz": {"HSE06": 2.08, "DD-PBE0": 2.11, "r²SCAN": 2.17, "PBEsol": 1.8}, "principal_values_in_HSE06_MHz": [-121, -119, -113], "axis_of_b_in_HSE06": "0.16 0.03 0.99", "quadrupole_coupling_eQVzz/h_MHz": {"HSE06": -27.6, "DD-PBE0": -27.8, "r²SCAN": -27.3, "PBEsol": -27.2}, "η_in_HSE06": 0.75}, {"nucleus": "¹⁷O", "count": 1, "place_Å": "-2.20 1.55 3.25", "from_the_nearest_atom_with_the_most_spin_Å": 2.69, "neighbours": "3 Ga at 1.84 to 1.96 Å", "spin_on_each_atom": {"HSE06": 0.05, "DD-PBE0": 0.048, "r²SCAN": 0.059, "PBEsol": 0.081}, "spin_in_its_sphere_in_HSE06": {"s": 0.003, "p": 0.042}, "isotropic_a_MHz": {"HSE06": -19.7, "DD-PBE0": -19.9, "r²SCAN": -22.7, "PBEsol": -17.7}, "core's_part_of_a_in_HSE06_MHz": 7.14, "axial_b_MHz": {"HSE06": -8.82, "DD-PBE0": -8.64, "r²SCAN": -10.4, "PBEsol": -13.3}, "principal_values_in_HSE06_MHz": [-37.4, -10.9, -10.9], "axis_of_b_in_HSE06": "-0.23 0.01 0.97", "quadrupole_coupling_eQVzz/h_MHz": {"HSE06": 5.69, "DD-PBE0": 5.71, "r²SCAN": 5.4, "PBEsol": 5.05}, "η_in_HSE06": 0.05}, {"nucleus": "¹⁷O", "count": 1, "place_Å": "-0.87 1.58 -2.22", "from_the_nearest_atom_with_the_most_spin_Å": 2.94, "neighbours": "3 Ga at 1.81 to 1.94 Å", "spin_on_each_atom": {"HSE06": 0.023, "DD-PBE0": 0.023, "r²SCAN": 0.028, "PBEsol": 0.037}, "spin_in_its_sphere_in_HSE06": {"s": 0.001, "p": 0.019}, "isotropic_a_MHz": {"HSE06": -4.78, "DD-PBE0": -4.88, "r²SCAN": -5.84, "PBEsol": -3.02}, "core's_part_of_a_in_HSE06_MHz": 3.33, "axial_b_MHz": {"HSE06": -4.23, "DD-PBE0": -4.17, "r²SCAN": -5.09, "PBEsol": -6.17}, "principal_values_in_HSE06_MHz": [-13.2, -0.55, -0.54], "axis_of_b_in_HSE06": "-0.23 -0.02 0.97", "quadrupole_coupling_eQVzz/h_MHz": {"HSE06": 6.35, "DD-PBE0": 6.34, "r²SCAN": 6.14, "PBEsol": 6.06}, "η_in_HSE06": 0.01}, {"nucleus": "⁶⁹Ga", "count": 1, "place_Å": "-1.25 0.03 3.65", "from_the_nearest_atom_with_the_most_spin_Å": 3.41, "neighbours": "4 O at 1.82 to 1.88 Å", "spin_on_each_atom": {"HSE06": -0.001, "DD-PBE0": -0.001, "r²SCAN": -0.001, "PBEsol": -0.001}, "spin_in_its_sphere_in_HSE06": {"p": -0.001}, "isotropic_a_MHz": {"HSE06": -6.35, "DD-PBE0": -6.22, "r²SCAN": -7.99, "PBEsol": -9.38}, "axial_b_MHz": {"HSE06": 0.38, "DD-PBE0": 0.38, "r²SCAN": 0.42, "PBEsol": 0.45}, "principal_values_in_HSE06_MHz": [-6.73, -6.73, -5.58], "axis_of_b_in_HSE06": "-0.07 -0.36 0.93", "quadrupole_coupling_eQVzz/h_MHz": {"HSE06": 17.8, "DD-PBE0": 17.8, "r²SCAN": 17.2, "PBEsol": 17.1}, "η_in_HSE06": 0.7}], "agreement_between_methods": {"about": "Each is against HSE06. The overlap is 1 − Σ|s − s′|/Σ(|s| + |s′|) over all atoms, and is 1 where their spins are the same. The counts and the mean are over the shells above that have a principal value of 5 MHz or more in HSE06, and the mean is of the changes' sizes, in the principal value whose axis lies nearest to that of HSE06's largest. DD-PBE0 has nearly HSE06's share of exact exchange in this host, so their agreement is little test.", "DD-PBE0": {"overlap_of_the_atoms'_spins": 1.0, "shells_with_the_same_sign_of_a": "7 of 7", "same_strongest_shell": true, "mean_change_in_the_largest_principal_value_percent": 1}, "r²SCAN": {"overlap_of_the_atoms'_spins": 0.98, "shells_with_the_same_sign_of_a": "7 of 7", "same_strongest_shell": false, "mean_change_in_the_largest_principal_value_percent": 15}, "PBEsol": {"overlap_of_the_atoms'_spins": 0.92, "shells_with_the_same_sign_of_a": "7 of 7", "same_strongest_shell": true, "mean_change_in_the_largest_principal_value_percent": 16}}, "host_crystal": {"space_group": "C2/m", "primitive_cell_Å": ["0.0000 3.0398 0.0000", "-1.3888 0.0000 5.6410", "6.1283 -1.5199 0.0022"], "supercell_matrix": [[-2, -2, -1], [-4, 1, 0], [1, -1, -2]], "nearest_image_Å": 12.6}, "run_times": ["a rough start in PBEsol or PBEsol+U, an HSE06 relaxation, and the couplings in HSE06 and then in the three other methods, in VASP (171 atoms): 5,168 s on 32 vCPUs (Intel Xeon)."]}